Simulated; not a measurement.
{"title": "Mg(C₅H₅)₂(g) + H* → MgC₅H₅* + C₅H₆(g), at a surface Ga atom on H-covered Al₀.₂₅Ga₀.₇₅N(0001)", "sort": "exchange with a surface group", "process": "epitaxy on Al₀.₂₅Ga₀.₇₅N from the vapour, or its doping, pretreatment or contamination", "equation": "Mg(C₅H₅)₂(g) + H* → MgC₅H₅* + C₅H₆(g)", "surface": "H-covered Al₀.₂₅Ga₀.₇₅N(0001): the face that ends in Ga. Three top atoms in four bear H. The site is a surface Ga atom. In the equation, * marks a group on the surface.", "molecules": ["magnesocene"], "series": [{"series": "exchange with a surface group, as the crystal changes (reaction: Mg(C₅H₅)₂(g) + H* → MgC₅H₅* + C₅H₆(g); face: (0001); cover of the other sites: H)", "what_changes": "the crystal", "here": "Al₀.₂₅Ga₀.₇₅N, at a surface Ga atom, with one top atom in four uncovered"}, {"series": "exchange with a surface group, as the face changes (reaction: Mg(C₅H₅)₂(g) + H* → MgC₅H₅* + C₅H₆(g); crystal: Al₀.₂₅Ga₀.₇₅N; cover of the other sites: H)", "what_changes": "the face", "here": "(0001), at a surface Ga atom, with one top atom in four uncovered"}], "method": {"slab": "The slab has 8 atomic layers, and was built at the weighted mean of the r²SCAN+rVV10 lattice constants of GaN and AlN. Its atoms are in one fixed random arrangement, apart from the site's, and other arrangements would give other values. Its lowest two layers are held, as is the underside's ending of H on three dangling bonds in four and BF₃ on the fourth. The top's reconstruction and cover were chosen, and weren't tested against others. For this record DFT relaxed all but the 45 held atoms of the slab's 126 (Al₁₂Ga₃₆B₃N₄₈H₁₈F₉), in a periodic cell of 10.94 by 10.94 Å at 120° (1.04 nm²) that is 30 Å high.", "dft": "Plane-wave PAW DFT in our DFT code, with a cutoff of 570 eV (around which the plane waves fade out), a 2×2 mesh of k-points shifted from Γ by 0.5 and 0.5 of a step, Gaussian smearing of 0.02 eV and a dipole correction. Each gas is one molecule in a box, at the same cutoff. Structures were converged on r²SCAN+rVV10's own forces, to 0.03 eV/Å unless a doubt says otherwise, by our optimiser, in which a learned potential only chooses the next point. Each energy is then a single point with a search for lower electronic states, magnetic ones included. The values in HSE06-D3(BJ), rev-vdW-DF2, RPBE and ωB97M-V are such single points on r²SCAN+rVV10's structures, and not those methods' own minima or saddles. RPBE has no dispersion term, so can put a state that dispersion binds, as it does a large adsorbed molecule, far too high.", "search": "Paths were searched with the potential PET-MAD (PET-MAD-S 1.6, learned from r²SCAN without spin), with D3(BJ) added. From 1 choice of reacting atoms it relaxed 112 poses with the bonds half made, tried to climb from 16 of them to saddles, and drove the bonds from 10 other starts, and found 21 paths, repeats included. 3 of the lowest paths were then tried in DFT. The record gives one that runs downhill from the gas if there is one, and otherwise the lowest, preferring those without side reactions. Each saddle has a negative curvature in DFT, and was followed down on both sides. A lower path, or another reaction altogether, may exist. Any barrier between the gas and the path's start wasn't searched for in DFT.", "zero_point_terms": "They are harmonic, from the vibrations of 16 atoms at and around the reacting bonds, with all the others held. Each is for r²SCAN+rVV10's own states, and needn't suit a method whose value is between others. None is given for a value whose free molecule isn't wholly among those atoms.", "warnings": "The optimiser's points go through the program's interface for dynamics, which can warn of a trajectory's energy whenever the search jumps to an unrelated structure. A real change of electronic state at a given structure shows against its single point, and is then listed as a doubt."}, "known_errors": ["This sort of step hasn't been checked against measurements. Where 17 of our saddles' energies from the gas were set against experiments, mostly for small molecules on silicon and metals, r²SCAN+rVV10 was off by 0.38 eV on average (70% of their mean size), and too low in 16. On the same structures the error was 0.30 eV (55%) in rev-vdW-DF2, 0.28 eV (51%) in RPBE.", "In 94 random steps of this kind, a second search with two to four times the tries found a path more than 0.1 eV lower, or one with no barrier, in 6, where barriers averaged 1.0 eV. Six slower ones hadn't ended, and neither search can find a mechanism that wasn't among its routes.", "On our structures, mostly of non-metals, VASP's single points repeated 133 of r²SCAN+rVV10's barriers to 0.008 eV on average (1% of their mean size), and 159 reaction energies to 0.012 eV (1%). A finer k-mesh moved such values by under 0.01 eV on average (under 1%), and by 0.17 eV at most.", "Energies are electronic ones, extrapolated to no smearing, with no zero-point, thermal or entropy terms and no spin–orbit coupling. They hold for this slab and coverage, and the slab's size wasn't varied for this case."], "doubts": ["Some of these results are doubtful; see the notes after them."], "reacting_bonds": {"site_and_mechanism": "the molecule's C atom bonds to the surface group's H atom, and the rest of the molecule stays on the surface", "bonds_to_form": ["C128–H125"], "bonds_to_break": ["Mg127–C128", "Ga6–H125"], "pairs_that_the_search_drew_together": ["Mg127–Ga6"], "bonds_free_to_break_or_stay": ["Mg127–C129", "Mg127–C130", "Mg127–C131", "Mg127–C132"]}, "outcome": "One saddle was found on the path. The path's largest rise is from the path's start to the products apart.", "values": [{"quantity": "barrier, with further reactions", "definition": "The energy of the saddle less that of the path's start. It isn't that of the equation as written, since other bonds have changed too (in the path's start, Ga5–C138, H120–Mg127 and H125–Mg127 formed, and Mg127–C138, Mg127–C139, Mg127–C140, Mg127–C141 and Mg127–C142 parted).", "eV": {"r²SCAN+rVV10": 1.09, "HSE06-D3(BJ)": 1.08, "rev-vdW-DF2": 0.93, "RPBE": 1.13, "ωB97M-V": 1.35}, "agreement": "The slab's 4 methods with dispersion span 0.42 eV, or 39% of r²SCAN+rVV10's value.", "zero_point_term_to_add_eV": {"r²SCAN+rVV10": -0.06}}, {"quantity": "saddle's energy from the gas", "definition": "The energy of the saddle less that of the reactants apart. It's negative where the saddle lies below the gas's level.", "eV": {"r²SCAN+rVV10": -0.01, "HSE06-D3(BJ)": -0.37, "rev-vdW-DF2": -0.04, "RPBE": 1.47, "ωB97M-V": 0.12}, "agreement": "The slab's 4 methods with dispersion disagree on the sign, and span 0.49 eV."}, {"quantity": "reverse barrier", "definition": "The energy of the saddle less that of the path's end.", "eV": {"r²SCAN+rVV10": 0.14, "HSE06-D3(BJ)": 0.2, "rev-vdW-DF2": 0.16, "RPBE": 0.26, "ωB97M-V": 0.41}, "agreement": "The slab's 4 methods with dispersion span 0.27 eV, or 193% of r²SCAN+rVV10's value.", "zero_point_term_to_add_eV": {"r²SCAN+rVV10": -0.12}}, {"quantity": "largest rise, with further reactions", "definition": "Each method's own largest rise from one state to a later one, between the reactants and the products, among the states that it calculated. In r²SCAN+rVV10 it's from the path's start to the products apart. It isn't that of the equation as written, since other bonds have changed too (in the path's start, Ga5–C138, H120–Mg127 and H125–Mg127 formed, and Mg127–C138, Mg127–C139, Mg127–C140, Mg127–C141 and Mg127–C142 parted).", "eV": {"r²SCAN+rVV10": 1.77, "HSE06-D3(BJ)": 1.73, "rev-vdW-DF2": 1.46, "RPBE": 1.47, "ωB97M-V": 1.84}, "agreement": "The slab's 4 methods with dispersion span 0.38 eV, or 21% of r²SCAN+rVV10's value.", "zero_point_term_to_add_eV": {"r²SCAN+rVV10": 0.03}}, {"quantity": "reaction energy", "definition": "The energy of the products apart less that of the reactants apart. It's negative where the step releases energy. The surface after was relaxed from this path's end, and may not be in its lowest form.", "eV": {"r²SCAN+rVV10": 0.66, "HSE06-D3(BJ)": 0.28, "rev-vdW-DF2": 0.49, "RPBE": 1.26, "ωB97M-V": 0.6}, "agreement": "The slab's 4 methods with dispersion agree on the sign, and span 0.38 eV, or 58% of r²SCAN+rVV10's value. RPBE, without dispersion, has the same sign as r²SCAN+rVV10."}, {"quantity": "reaction energy before anything leaves", "definition": "The energy of the path's end less that of the reactants apart.", "eV": {"r²SCAN+rVV10": -0.15, "HSE06-D3(BJ)": -0.57, "rev-vdW-DF2": -0.19, "RPBE": 1.21, "ωB97M-V": -0.29}, "agreement": "The slab's 4 methods with dispersion agree on the sign, and span 0.42 eV, or 280% of r²SCAN+rVV10's value. RPBE, without dispersion, has the opposite sign to r²SCAN+rVV10."}, {"quantity": "desorption energy of what leaves", "definition": "The energy of the products apart less that of the path's end. It includes the surface's relaxation afterwards, and no barrier to it was searched for.", "eV": {"r²SCAN+rVV10": 0.81, "HSE06-D3(BJ)": 0.85, "rev-vdW-DF2": 0.68, "RPBE": 0.05, "ωB97M-V": 0.89}, "agreement": "The slab's 4 methods with dispersion agree on the sign, and span 0.21 eV, or 26% of r²SCAN+rVV10's value. RPBE, without dispersion, has the same sign as r²SCAN+rVV10.", "zero_point_term_to_add_eV": {"r²SCAN+rVV10": -0.03}}], "rate_constants": {"about": "log₁₀ of rates in s⁻¹ over one saddle at one site, by harmonic transition-state theory. Each takes its method's energies, and r²SCAN+rVV10's quantum vibrations of the atoms that the zero-point terms cover, with those under 50 cm⁻¹ raised to that. The spread is that of the methods with dispersion. It isn't the whole error, since tunnelling, other paths, anharmonic motion and the other atoms' entropy are left out. None is given where a barrier is too low for the theory, or from a molecule that the method binds by under 3kT. They haven't been checked against measurements, and aren't rates of growth or etching.", "tables": [{"of": "Backwards from the path's end over the saddle. The molecule can desorb instead, so this doesn't rank gases by how readily they react.", "rates": [{"celsius": 700, "log10_per_second": {"r²SCAN+rVV10": null, "HSE06-D3(BJ)": 11.8, "rev-vdW-DF2": 12.0, "RPBE": null, "ωB97M-V": 10.7}}, {"celsius": 900, "log10_per_second": {"r²SCAN+rVV10": null, "HSE06-D3(BJ)": 11.9, "rev-vdW-DF2": 12.1, "RPBE": null, "ωB97M-V": 11.0}}, {"celsius": 1100, "log10_per_second": {"r²SCAN+rVV10": null, "HSE06-D3(BJ)": 11.9, "rev-vdW-DF2": 12.1, "RPBE": null, "ωB97M-V": 11.2}}]}]}, "states": {"about": "All of these are r²SCAN+rVV10's, unless a key names another method. An atom's number is its place in the cell, and a bonded neighbour is any atom within about 1.3 times the sum of the covalent radii, which at a saddle can be a mere contact. Energies count from the surface before the step, with any arriving gas far away. An imaginary wavenumber is from DFT's curvature along a direction that the optimiser's model gave, so its size is a lower limit. Stiff vibrations are the harmonic ones above 1300 cm⁻¹, of the atoms around the reacting bonds alone. A slab's gap and edges are those of the whole thin slab at its k-points, surface states and underside included, so they aren't the material's own. Those points omit Γ, so they can overstate even the slab's gap, and serve only to compare states. Where a molecule has no bound empty level, its LUMO is a state of its box. The dipole is the whole cell's, and is positive where its positive end is on top.", "in_order": [{"state": "the surface before the step", "is": "a minimum", "lengths_Å": {"Ga6–H125": 1.54}, "stiff_vibrations_per_cm": [2009], "bonded_neighbours_Å": {"Ga6": "H125 1.54, N17 1.97, N16 1.99, N20 1.99", "H125": "Ga6 1.54"}, "bader_charges_e": {"Ga6": 1.48, "H125": -0.36}, "gap_eV": {"r²SCAN+rVV10": 3.54, "HSE06-D3(BJ)": 4.44}, "band_edges_from_the_vacuum_eV": {"r²SCAN+rVV10": {"highest_filled": -7.64, "lowest_empty": -4.1}, "HSE06-D3(BJ)": {"highest_filled": -8.15, "lowest_empty": -3.72}}, "dipole_e_Å": 0.35}, {"state": "the arriving gas", "is": "a molecule of MgC₁₀H₁₀", "lengths_Å": {"Mg127–C128": 2.32, "Mg127–C129": 2.32, "Mg127–C130": 2.32, "Mg127–C131": 2.32, "Mg127–C132": 2.32}, "bonded_neighbours_Å": {"Mg127": "10 C at 2.32 to 2.32", "C128": "H133 1.08, C129 1.42, C132 1.42, Mg127 2.32", "C129": "H134 1.08, C128 1.42, C130 1.42, Mg127 2.32", "C130": "H135 1.08, C131 1.42, C129 1.42, Mg127 2.32", "C131": "H136 1.08, C132 1.42, C130 1.42, Mg127 2.32", "C132": "H137 1.08, C131 1.42, C128 1.42, Mg127 2.32"}, "bader_charges_e": {"Mg127": 1.71, "C128": -0.2, "C129": -0.2, "C130": -0.2, "C131": -0.2, "C132": -0.2}, "homo_lumo_gap_eV": {"r²SCAN+rVV10": 5.24, "HSE06-D3(BJ)": 5.38}}, {"state": "the path's start", "is": "a minimum", "energy_eV": -1.1, "lengths_Å": {"C128–H125": 2.44, "Mg127–C128": 2.5, "Ga6–H125": 1.57, "Mg127–Ga6": 3.36, "Mg127–C129": 2.42, "Mg127–C130": 2.31, "Mg127–C131": 2.31, "Mg127–C132": 2.42}, "bonded_neighbours_Å": {"Ga6": "H125 1.57, N17 1.94, N16 1.95, N20 1.95", "H125": "Ga6 1.57, Mg127 2.08", "Mg127": "H120 1.95, H125 2.08, C131 2.31, C130 2.31, C129 2.42, C132 2.42, C128 2.50", "C128": "H133 1.08, C132 1.41, C129 1.41, Mg127 2.50", "C129": "H134 1.08, C128 1.41, C130 1.42, Mg127 2.42", "C130": "H135 1.08, C129 1.42, C131 1.42, Mg127 2.31", "C131": "H136 1.08, C132 1.42, C130 1.42, Mg127 2.31", "C132": "H137 1.08, C128 1.41, C131 1.42, Mg127 2.42"}, "bader_charges_e": {"Ga6": 1.53, "H125": -0.49, "Mg127": 1.71, "C128": -0.13, "C129": -0.19, "C130": -0.22, "C131": -0.22, "C132": -0.19, "sum over the atoms from the gas": 0.41}, "gap_eV": {"r²SCAN+rVV10": 2.16, "HSE06-D3(BJ)": 2.93}, "dipole_e_Å": 0.68, "other_bonds_since_the_reactants": "Ga5–C138, H120–Mg127 and H125–Mg127 formed, and Mg127–C138, Mg127–C139, Mg127–C140, Mg127–C141 and Mg127–C142 parted"}, {"state": "the saddle", "is": "a saddle", "energy_eV": -0.01, "lengths_Å": {"C128–H125": 1.3, "Mg127–C128": 3.2, "Ga6–H125": 2.1, "Mg127–Ga6": 2.86, "Mg127–C129": 2.99, "Mg127–C130": 2.42, "Mg127–C131": 2.43, "Mg127–C132": 3.0}, "angles_deg": {"Mg127–C128–H125": 49, "Ga6–H125–C128": 176}, "imaginary_wavenumber_per_cm": 367, "bonded_neighbours_Å": {"Ga6": "N16 2.02, N20 2.04, N17 2.04, Mg127 2.86", "H125": "C128 1.30", "Mg127": "H120 1.89, H126 1.98, C130 2.42, C131 2.43, C141 2.56, Ga6 2.86", "C128": "H133 1.08, H125 1.30, C129 1.44, C132 1.45", "C129": "H134 1.08, C130 1.38, C128 1.44", "C130": "H135 1.08, C129 1.38, C131 1.46, Mg127 2.42", "C131": "H136 1.08, C132 1.38, C130 1.46, Mg127 2.43", "C132": "H137 1.08, C131 1.38, C128 1.45"}, "bader_charges_e": {"Ga6": 0.8, "H125": 0.05, "Mg127": 1.65, "C128": -0.11, "C129": -0.04, "C130": -0.23, "C131": -0.22, "C132": -0.04}, "gap_eV": {"r²SCAN+rVV10": 2.08, "HSE06-D3(BJ)": 2.7}, "dipole_e_Å": 1.14, "other_bonds_since_the_reactants": "Ga5–C138, H120–Mg127 and H126–Mg127 formed, and Mg127–C138, Mg127–C139, Mg127–C140 and Mg127–C142 parted"}, {"state": "the path's end", "is": "a minimum", "energy_eV": -0.15, "lengths_Å": {"C128–H125": 1.09, "Mg127–C128": 3.33, "Ga6–H125": 3.11, "Mg127–Ga6": 2.67, "Mg127–C129": 3.0, "Mg127–C130": 2.59, "Mg127–C131": 2.59, "Mg127–C132": 3.0}, "bonded_neighbours_Å": {"Ga6": "N16 2.04, N20 2.06, N17 2.07, Mg127 2.67", "H125": "C128 1.09", "Mg127": "H120 1.91, H126 2.00, C131 2.59, C130 2.59, C141 2.64, Ga6 2.67", "C128": "H125 1.09, H133 1.10, C132 1.49, C129 1.49", "C129": "H134 1.08, C130 1.36, C128 1.49", "C130": "H135 1.08, C129 1.36, C131 1.47, Mg127 2.59", "C131": "H136 1.08, C132 1.36, C130 1.47, Mg127 2.59", "C132": "H137 1.08, C131 1.36, C128 1.49"}, "bader_charges_e": {"Ga6": 0.56, "H125": 0.1, "Mg127": 1.64, "C128": -0.01, "C129": -0.06, "C130": -0.17, "C131": -0.17, "C132": -0.05}, "gap_eV": {"r²SCAN+rVV10": 1.96, "HSE06-D3(BJ)": 2.62}, "dipole_e_Å": 1.5, "other_bonds_since_the_reactants": "Ga5–C138, H120–Mg127 and H126–Mg127 formed, and Mg127–C138, Mg127–C139, Mg127–C140 and Mg127–C142 parted"}, {"state": "the surface after the step", "is": "a minimum", "lengths_Å": {"Mg127–Ga6": 2.66}, "bonded_neighbours_Å": {"Ga6": "N16 2.03, N20 2.04, N17 2.08, Mg127 2.66", "Mg127": "H120 1.87, H126 1.93, C141 2.40, C142 2.70, Ga6 2.66"}, "bader_charges_e": {"Ga6": 0.56, "Mg127": 1.55}, "gap_eV": {"r²SCAN+rVV10": 2.36, "HSE06-D3(BJ)": 2.98}, "band_edges_from_the_vacuum_eV": {"r²SCAN+rVV10": {"highest_filled": -5.08, "lowest_empty": -2.73}, "HSE06-D3(BJ)": {"highest_filled": -5.35, "lowest_empty": -2.37}}, "dipole_e_Å": 1.13, "other_bonds_since_the_reactants": "Ga5–C138, H120–Mg127 and H126–Mg127 formed, and Mg127–C138, Mg127–C139 and Mg127–C140 parted"}, {"state": "the leaving gas", "is": "a molecule of C₅H₆", "lengths_Å": {"C128–H125": 1.1}, "bonded_neighbours_Å": {"H125": "C128 1.10", "C128": "H125 1.10, H133 1.10, C129 1.50, C132 1.50", "C129": "H134 1.08, C130 1.35, C128 1.50", "C130": "H135 1.08, C129 1.35, C131 1.46", "C131": "H136 1.08, C132 1.35, C130 1.46", "C132": "H137 1.08, C131 1.35, C128 1.50"}, "bader_charges_e": {"H125": 0.03, "C128": 0.02, "C129": -0.05, "C130": -0.04, "C131": -0.04, "C132": -0.05}, "homo_lumo_gap_eV": {"r²SCAN+rVV10": 4.15, "HSE06-D3(BJ)": 5.0}}]}, "structures": {"about": "Positions in Å of the reacting groups and the atoms that hold them, with the vacuum along +z. The slab is periodic in its plane, so two bonded atoms may be printed a cell apart. The minima and saddles are r²SCAN+rVV10's.", "the path's start": "Ga5 -1.81 3.16 16.52; Ga6 3.61 3.16 16.33; N16 4.57 1.60 15.67; N17 1.79 3.19 15.65; N20 4.55 4.72 15.62; H120 1.33 4.70 17.89; H125 3.50 3.11 17.89; H126 1.07 1.79 18.01; Mg127 1.94 3.42 19.23; C128 4.25 3.47 20.18; C129 3.53 2.40 20.75; C130 2.42 2.95 21.45; C131 2.45 4.36 21.28; C132 3.58 4.68 20.48; H133 5.15 3.38 19.58; H134 3.80 1.36 20.70; H135 1.71 2.38 22.03; H136 1.77 5.07 21.72; H137 3.90 5.67 20.20; C138 -1.97 3.31 18.55; C139 -2.13 2.05 19.30; C140 -1.29 2.05 20.37; C141 -0.60 3.31 20.41; C142 -0.97 4.07 19.33; H143 -2.91 3.89 18.53; H144 -2.82 1.27 19.05; H145 -1.18 1.25 21.09; H146 0.00 3.66 21.24; H147 -0.71 5.10 19.16", "the saddle": "Ga5 -1.80 3.16 16.48; Ga6 3.62 3.17 16.59; N16 4.58 1.62 15.71; N17 1.79 3.19 15.68; N20 4.55 4.71 15.65; H120 1.23 4.79 17.84; H125 4.33 3.14 18.56; H126 0.94 1.69 17.96; Mg127 1.80 3.27 18.80; C128 4.86 3.14 19.75; C129 4.09 2.04 20.28; C130 2.93 2.55 20.83; C131 3.01 4.01 20.78; C132 4.21 4.35 20.21; H133 5.91 3.07 19.54; H134 4.33 1.00 20.15; H135 2.14 1.98 21.30; H136 2.29 4.69 21.22; H137 4.56 5.36 20.01; C138 -1.89 3.32 18.57; C139 -1.96 2.03 19.28; C140 -0.99 1.99 20.24; C141 -0.31 3.26 20.26; C142 -0.84 4.06 19.28; H143 -2.83 3.88 18.53; H144 -2.65 1.24 19.06; H145 -0.78 1.15 20.89; H146 0.36 3.59 21.04; H147 -0.64 5.11 19.13", "the path's end": "Ga5 -1.80 3.16 16.47; Ga6 3.61 3.16 16.62; N16 4.58 1.62 15.71; N17 1.78 3.19 15.66; N20 4.56 4.70 15.64; H120 1.25 4.79 17.85; H125 5.42 2.99 19.14; H126 0.97 1.70 17.96; Mg127 1.98 3.25 18.72; C128 4.99 3.12 20.14; C129 4.04 2.06 20.55; C130 2.92 2.64 21.06; C131 3.04 4.10 20.92; C132 4.23 4.39 20.34; H133 5.86 3.11 20.82; H134 4.26 1.00 20.51; H135 2.08 2.12 21.51; H136 2.31 4.82 21.27; H137 4.62 5.37 20.11; C138 -1.88 3.31 18.58; C139 -1.88 2.02 19.29; C140 -0.88 2.00 20.21; C141 -0.22 3.29 20.19; C142 -0.83 4.08 19.24; H143 -2.84 3.84 18.53; H144 -2.56 1.21 19.09; H145 -0.62 1.17 20.85; H146 0.47 3.66 20.94; H147 -0.65 5.13 19.07"}, "notes_on_the_results": {"doubts": ["Off the path, the search met a minimum at -1.36 eV in r²SCAN+rVV10, in which bonds have already changed (Mg127–C128 parted). So there may be an easier way, and no value counts from it.", "By the path's start, Ga5–C138, H120–Mg127 and H125–Mg127 formed, and Mg127–C138, Mg127–C139, Mg127–C140, Mg127–C141 and Mg127–C142 parted too. The equation doesn't show that, and the energies include it.", "In the saddle the molecule comes within 2.5 Å of its periodic image, so the values are those of a crowded layer.", "The path starts where Mg127–C138, Mg127–C139 and Mg127–C140 parted already. No path up to there was converged, so a higher saddle may come first."]}, "run_times": ["relaxations with the learned potential PET-MAD and D3(BJ) (126 atoms): 47 s on 8 vCPUs (AMD EPYC).", "search for the step's paths with the learned potential PET-MAD and D3(BJ) (147 atoms): 3,224 s on 16 vCPUs (Intel Xeon).", "r²SCAN+rVV10 relaxation in our DFT code, with the learned potential PET-MAD choosing the steps, 5 runs (126 to 147 atoms): 106 to 607 s each on 16 vCPUs (AMD EPYC, Intel Xeon).", "r²SCAN+rVV10 single point in our DFT code, with a search for lower electronic states, 8 runs (126 to 147 atoms): 200 to 471 s each on 16 vCPUs (AMD EPYC).", "r²SCAN+rVV10 relaxation of a molecule in our DFT code, with the learned potential PET-MAD choosing the steps, 2 runs (11 to 21 atoms): 40 to 51 s each on 8 vCPUs (AMD EPYC, Intel Xeon).", "r²SCAN+rVV10 single point of a molecule in our DFT code, with a search for lower electronic states, 2 runs (11 to 21 atoms): 54 to 110 s each on 8 vCPUs (AMD EPYC, Intel Xeon).", "r²SCAN+rVV10 search for saddles and their ends in our DFT code, with the learned potential PET-MAD choosing the steps, 3 runs (147 atoms): 3,253 to 12,391 s each on 16 vCPUs (AMD EPYC).", "rev-vdW-DF2 single point of a molecule in our DFT code, with a search for lower electronic states, 2 runs (11 to 21 atoms): 33 to 38 s each on 8 vCPUs (AMD EPYC).", "RPBE single point of a molecule in our DFT code, with a search for lower electronic states, 2 runs (11 to 21 atoms): 18 to 20 s each on 8 vCPUs (AMD EPYC).", "HSE06-D3(BJ) single point of a molecule in our DFT code, with a search for lower electronic states (21 atoms): 14 s on one H200.", "ωB97M-V single point of a molecule in our DFT code, with a search for lower electronic states (21 atoms): 17 s on one H200.", "HSE06-D3(BJ) single point of a molecule in our DFT code, with a search for lower electronic states (11 atoms): 56 s on 8 vCPUs (Intel Xeon).", "ωB97M-V single point of a molecule in our DFT code, with a search for lower electronic states (11 atoms): 188 s on 8 vCPUs (Intel Xeon).", "rev-vdW-DF2 single point in our DFT code, with a search for lower electronic states, 2 runs (126 to 147 atoms): 112 to 286 s each on 16 vCPUs (AMD EPYC).", "RPBE single point in our DFT code, with a search for lower electronic states, 2 runs (126 to 147 atoms): 116 to 157 s each on 16 vCPUs (AMD EPYC).", "HSE06-D3(BJ) single point in our DFT code, with a search for lower electronic states, 2 runs (126 to 147 atoms): 27 to 28 s each on one H200.", "ωB97M-V single point in our DFT code, with a search for lower electronic states, 2 runs (126 to 147 atoms): 80 to 94 s each on one H200.", "rev-vdW-DF2 single points on 4 structures in our DFT code, with a search for lower electronic states (147 atoms): 790 s on 16 vCPUs (Intel Xeon).", "RPBE single points on 4 structures in our DFT code, with a search for lower electronic states (147 atoms): 557 s on 16 vCPUs (AMD EPYC).", "HSE06-D3(BJ) single points on 4 structures in our DFT code, with a search for lower electronic states (147 atoms): 122 s on one H200.", "ωB97M-V single points on 4 structures in our DFT code, with a search for lower electronic states (147 atoms): 310 s on one H200.", "r²SCAN+rVV10 force constants by finite differences in our DFT code, 6 runs (126 to 147 atoms): 855 to 2,862 s each on 16 vCPUs (AMD EPYC, Intel Xeon).", "r²SCAN+rVV10 force constants by finite differences in our DFT code, 2 runs (11 to 21 atoms): 352 to 530 s each on 8 vCPUs (AMD EPYC, Intel Xeon)."]}